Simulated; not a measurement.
{"formula": "Ca2MgNiGa6", "space_group": "P-3m1", "property": "electric field gradients and quadrupole couplings", "method": {"name": "r²SCAN", "program": "our DFT code", "known_error": "In our tests on 74 crystals, 83 quadrupole couplings of various elements lay typically 10% from the measured ones, and within 25% four times in five, though small ones can be far off."}, "notes": ["The gradients are for atoms at rest. Vzz is the tensor's principal value of largest size. A coupling is the size of eQVzz/h, for the isotope's tabulated quadrupole moment Q (Stone, IAEA, INDC(NDS)-0833, 2021).", "The gradient at Ni is less sure than the known error says. In our repeats of gradients over 0.3 × 10²¹ V/m² that passed our other checks, our DFT code's and VASP's sizes differed by over a quarter at 17 of 48 sites of Ni and 12 of 44 of Ir, against 4% of all others."], "caution": "Some of these results are doubtful; see the notes after them.", "values": {"sites": {"Ca": {"Vzz_1e21_V_per_m2": -0.74, "asymmetry": 0.0, "isotope": "43Ca", "quadrupole_coupling_size_MHz": 0.728, "highest_NQR_line_MHz": 0.156}, "Mg": {"Vzz_1e21_V_per_m2": -0.82, "asymmetry": 0.0, "isotope": "25Mg", "quadrupole_coupling_size_MHz": 3.95, "highest_NQR_line_MHz": 1.18}, "Ni": {"Vzz_1e21_V_per_m2": 0.45, "asymmetry": 0.0, "isotope": "61Ni", "quadrupole_coupling_size_MHz": 1.76, "highest_NQR_line_MHz": 0.879}, "Ga": {"Vzz_1e21_V_per_m2": -5.6, "asymmetry": 0.32, "Vzz_axis": "towards a neighbouring Ni", "isotope": "69Ga", "quadrupole_coupling_size_MHz": 23.2, "highest_NQR_line_MHz": 11.8}}}, "structure": {"cell": {"a": 6.275, "c": 5.769}, "sites": [["Ca", "2d", "1/3", "2/3", 0.1578], ["Mg", "1a", 0, 0, 0], ["Ni", "1b", 0, 0, 0.5], ["Ga", "6i", 0.1961, 0.8039, 0.6726]], "relaxed_in": "r²SCAN", "starting_structure": "a calculated one from the Alexandria database"}, "ground_state": {"method": "r²SCAN", "program": "our DFT code", "energy_above_hull_meV_per_atom": 91, "magnetic_order": "none"}, "notes_on_the_results": {"notes": ["By Löwdin's projections, Ga's p orbital along the axis of Vzz holds 0.78 electrons, and the two across it 0.78 each on average. These counts move charge from anions to cations, so they compare only between sites with like neighbours, and to about 0.03 electron. In our tests an imbalance of under 0.2 electron followed the gradient poorly.", "At Ca, Mg and Ni, a coarser mesh of k-points may change the gradient by up to a quarter, or by 0.04 × 10²¹ V/m² where it is small."]}, "run_times": {"this_property": ["Our DFT code, r²SCAN single point with electric field gradients, 2 runs (10 atoms): 11 s (1,100 k-points) and 22 s (2,366 k-points) on 16 vCPUs (AMD EPYC).", "Our DFT code, r²SCAN single point (10 atoms, 576 k-points): 30 s on 4 vCPUs (AMD EPYC).", "Together these used 11 vCPU-minutes."]}}